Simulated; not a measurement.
{"fragment": "Al(CH3)2", "formula": "AlC2H6", "face": "Al₃Sc(111)", "about": "Part of a network of reactions for the thermal atomic layer deposition of Al3Sc on itself. The slab was cut from the crystal at rev-vdW-DF2's lattice (a = 4.094 Å), and is 7.3 Å thick, with its lowest 50% of atoms held and Al and Sc outermost. In rev-vdW-DF2 it had the lowest surface energy of 9 endings of 5 low-index faces that aren't polar, each in its smallest cell, at chemical potentials midway between those of the film's equilibria with its two neighbouring solids. In rev-vdW-DF2's tests of this slab with Cl, CO and an adatom, a finer k-mesh than the energies' moved an energy of adsorption by up to 0.03 eV (2.3%), a wider cell (where the site was the same) by 0.04 eV (2.8%), and more held layers by 0.11 eV (7.6%), where the percentages are of those energies' mean size.", "method": "Plane-wave PAW DFT. rev-vdW-DF2 made the structures and vibrations, from starts that learned potentials proposed, and r²SCAN+rVV10, optB88-vdW and RPBE are single points on those structures. optB88-vdW is close kin to rev-vdW-DF2, so their agreement shows little, and RPBE has no dispersion, so it binds large fragments too weakly. A star marks what is adsorbed. Each fragment is alone in its cell on a clean face, where a film that grows is crowded and rough. Energies are electronic, with no zero-point energy unless they say so. The slab is Al48Sc16, with its lowest 32 atoms held, in a cell of 1.16 nm² by 25 Å, with a dipole correction. Its k-mesh is 2×2 shifted for structures and 3×3 shifted for energies, which are extrapolated from a Gaussian smearing of 0.2 eV. Each energy had a search for lower electronic states. rev-vdW-DF2's also tested for a magnet, and the other methods have spin only where it found one. Free molecules and solids were relaxed in rev-vdW-DF2 too, in cells and meshes of their own, and each method has one cutoff for them and the slab. Atoms count as bonded within 1.22 times the sum of their covalent radii plus 0.1 Å, and hollows of different stacking aren't told apart. Wavenumbers are with the slab held still, so by the reduced mass the stretch of a bond to one of its atoms is too low, by up to about half where that atom is much the lighter.", "search": "The learned potential PET-MAD relaxed 112 starts, which were made by docking it at random sites. It then tried 64 changes to the lowest. Another learned potential relaxed 144 more starts. DFT relaxed 3 of the proposed structures.", "known_errors": ["Against 9 binding energies of H, O and small molecules on Ru, Rh and Ir, derived from measurements, the mean absolute error was 0.33 eV (29% of the mean size) in rev-vdW-DF2, 0.49 (43%) in r²SCAN+rVV10, 0.33 (29%) in optB88-vdW and 0.29 (25%) in RPBE. In rev-vdW-DF2, all of them were too strong. RPBE's error is mostly that of NH₃ and two alkanes, which it binds too weakly or not at all. In rev-vdW-DF2, 7 differences between them of over 0.2 eV (0.61 on average) were 25% off, and 100% had the right sign. So rev-vdW-DF2 missed our pass mark (0.2 eV and 25%, with differences under 50% off and 85% right in sign). Trends between faces are barely tested. No measured case had a halogen, a precursor or a large ligand, or was on Mo or a compound.", "In all 26 whole reactions that were checked against tabulated enthalpies (of metal halides, carbonyls and RuO₄), all four methods put the way from the gaseous precursor to the film too far uphill, by a mean 1.6 to 1.9 eV a molecule (47% to 57% of the mean size). Their spread doesn't show this error, and how it's shared among the steps is unknown.", "A random 75 early fragments were searched again, about three times as hard and from another seed. In rev-vdW-DF2 that found a state over 0.1 eV lower (3% of a mean formation energy) in 6 of them, by at most 0.8 eV. The larger ones among them had had about 50 to 65 starts on PET-MAD, where later ones have 112."], "first_starts_that_became_something_else_on_PET-MAD": {"Al(CH3)* + CH3*": 3}, "formation_energy_eV": {"reaction": "Al(solid) + 2 CH4(g) → Al(CH3)2* + H2(g)", "rev-vdW-DF2": 0.29, "r²SCAN+rVV10": 0.33, "optB88-vdW": 0.14, "RPBE": 0.91, "range": "0.77 eV, 184% of their mean size (0.19 eV without RPBE)", "signs": "agree"}, "in_rev-vdW-DF2": {"bonded": "Al to 2 Al and 1 Sc; C to 1 Sc", "bonds_to_the_slab_Å": {"Al1–Al(s)": [2.7, 2.71], "Al1–Sc(s)": [2.83], "C2–Sc(s)": [2.72]}, "own_bonds_Å": {"Al1–C2": 2.01, "C2–H3": 1.11, "C2–H4": 1.1, "C2–H5": 1.1, "Al1–C6": 1.97, "C6–H7": 1.1, "C6–H8": 1.1, "C6–H9": 1.1}, "bader_charge_e": -0.02, "bader_charges_e": {"Al1": 1.48, "C2": -0.76, "H3": -0.05, "H4": 0.01, "H5": 0.01, "C6": -0.71, "H7": -0.0, "H8": -0.0, "H9": -0.0}, "work_function_eV": {"clean": 4.43, "with_it": 4.3}, "d_band_centre_of_the_bonded_atoms_when_clean_eV": 1.95, "largest_move_of_a_slab_atom_Å": 0.14, "wavenumbers_cm-1": "57 82 95 103 140 142 173 201 248 526 586 601 631 647 707 1167 1219 1345 1393 1400 1400 2820 2927 2935 2987 2997 3017", "structure_Å": "Al1 0.00 0.00 2.08; C2 1.68 0.95 2.66; H3 2.49 1.39 2.04; H4 2.20 0.21 3.31; H5 1.33 1.77 3.30; C6 -1.10 -0.63 3.59; H7 -2.01 -1.14 3.25; H8 -0.53 -1.33 4.22; H9 -1.40 0.22 4.22; Sc(s) 1.61 0.91 -0.05; Al(s) -1.32 0.98 -0.06; Al(s) 0.21 -1.66 -0.04"}, "run_times": ["a search for a fragment's poses with the learned potential PET-MAD (73 atoms): 582 s on 16 vCPUs (AMD EPYC).", "relaxations with a learned potential, and not DFT (73 atoms): 22 s on one shared H100.", "rev-vdW-DF2 relaxation of a slab, 4 runs (64 to 73 atoms): 17 to 102 s each on 16 vCPUs (AMD EPYC).", "rev-vdW-DF2 single point on a slab, with a search for lower electronic states, 3 runs (64 to 73 atoms): 14 to 211 s each on 16 vCPUs (AMD EPYC).", "r²SCAN+rVV10 single point on a slab, with a search for lower electronic states, 2 runs (64 to 73 atoms): 59 to 113 s each on 16 vCPUs (AMD EPYC).", "optB88-vdW single point on a slab, with a search for lower electronic states, 2 runs (64 to 73 atoms): 23 to 41 s each on 16 vCPUs (AMD EPYC).", "RPBE single point on a slab, with a search for lower electronic states, 2 runs (64 to 73 atoms): 12 to 30 s each on 16 vCPUs (AMD EPYC).", "rev-vdW-DF2 force constants of an adsorbate by finite differences in the DFT code, 2 runs (73 atoms): 285 to 323 s each on 16 vCPUs (AMD EPYC)."]}